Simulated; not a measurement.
{"formula": "RbBeRhSe3", "space_group": "Cmcm", "property": "electric field gradients and quadrupole couplings", "method": {"name": "r²SCAN", "program": "dft", "known_error": "In our tests on 74 crystals, 83 quadrupole couplings of various elements lay typically 10% from the measured ones, and within 25% four times in five, though small ones can be far off."}, "notes": ["The gradients are for atoms at rest. Vzz is the tensor's principal value of largest size. A coupling is the size of eQVzz/h, for the isotope's tabulated quadrupole moment Q (Stone, IAEA, INDC(NDS)-0833, 2021). A site's number counts its element's sites in the structure's order."], "caution": "Some of these results are doubtful; see the notes after them.", "values": {"sites": {"Rb": {"Vzz_1e21_V_per_m2": 4.12, "asymmetry": 0.75, "Vzz_axis": "along a (towards a neighbouring Rb)", "isotope": "87Rb", "quadrupole_coupling_size_MHz": 13.3, "highest_NQR_line_MHz": 7.25}, "Be": {"Vzz_1e21_V_per_m2": -0.23, "asymmetry": 0.84, "isotope": "9Be", "quadrupole_coupling_size_MHz": 0.29, "highest_NQR_line_MHz": 0.161}, "Rh": {"Vzz_1e21_V_per_m2": -5.05, "asymmetry": 0.83}, "Se1": {"Vzz_1e21_V_per_m2": 23.2, "asymmetry": 0.08}, "Se2": {"Vzz_1e21_V_per_m2": -14.6, "asymmetry": 0.59}}}, "structure": {"cell": {"a": 3.803, "b": 15.066, "c": 9.747}, "sites": [["Rb", "4c", 0, 0.2531, 0.25], ["Be", "4c", 0, 0.5326, 0.25], ["Rh", "4a", 0, 0, 0], ["Se", "4c", 0, 0.9449, 0.25], ["Se", "8f", 0, 0.3945, 0.5537]], "relaxed_in": "r²SCAN", "starting_structure": "a calculated one from the Open Quantum Materials Database"}, "ground_state": {"method": "r²SCAN", "program": "dft", "energy_above_hull_meV_per_atom": 49, "magnetic_order": "none"}, "notes_on_the_results": {"notes": ["Where the asymmetry is near 1, Vzz's sign and axis say little.", "The remaining notes are on the crystal's structure and ground state.", "At its size, the gap in r²SCAN is typically 20 to 40% too narrow, by our tests, and can be under half the real one."]}, "run_times": {"this_property": ["r²SCAN single point with electric field gradients (12 atoms, 144 k-points): 23 s on 4 vCPUs (Intel Xeon)."]}}